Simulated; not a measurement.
{"formula": "KNaS", "space_group": "Pnma", "property": "spin–orbit splittings at the band edges", "method": {"name": "r²SCAN with spin–orbit coupling", "program": "dft", "known_error": "In our tests on 11 semiconductors with no atom heavier than tellurium, r²SCAN's split-off energies were typically 5% under the measured ones (in Carrier and Wei, arXiv:cond-mat/0403409), while its gaps are usually too narrow, and its spin splittings have had only one test against measurement (Sakano et al., arXiv:1205.3005)."}, "notes": ["The bands, and so the gap, were made self-consistent with spin–orbit coupling, with no atom moved.", "The crystal has an inversion, which with time reversal keeps every level twofold, so no band's spins are split.", "The remaining notes are on the crystal's structure and ground state.", "The gap in r²SCAN is typically 20 to 30% too narrow, by our tests."], "caution": "Some of these results are doubtful; see the notes after them.", "structure": {"cell": {"a": 7.783, "b": 4.632, "c": 8.297}, "sites": [["K", "4c", 0.0121, 0.25, 0.1845], ["Na", "4c", 0.146, 0.25, 0.5757], ["S", "4c", 0.282, 0.25, 0.8953]], "relaxed_in": "r²SCAN", "starting_structure": "a calculated one from the Materials Project"}, "values": {"r²SCAN_gap_without_the_coupling_eV": 3.22, "r²SCAN_gap_with_the_coupling_eV": 3.21, "valence_top_at": "Γ", "conduction_bottom_at": "Γ", "valence_spin_splitting_meV": 0, "valence_spin_splitting_coefficient_α_eV_Å": 0, "conduction_spin_splitting_meV": 0, "conduction_spin_splitting_coefficient_α_eV_Å": 0}, "ground_state": {"method": "r²SCAN", "program": "dft", "energy_above_hull_meV_per_atom": 0, "magnetic_order": "none"}, "notes_on_the_results": {"notes": ["Without the coupling, the valence edge at Γ has three levels within 81 meV. With it, the second pair of levels there lies 48 meV lower than the first, and the third 117 meV lower. The closest fit to one threefold level has a split-off energy of 73 meV. That doesn't count as a value, since without the coupling another level lies only 133 meV beyond them, and may be among those pairs.", "Without the coupling, the conduction edge isn't a threefold level that lies clear of the other bands, so it gets no split-off energy."]}, "run_times": {"this_property": ["r²SCAN+SOC single point with band energies (12 atoms, 45 k-points, with a search for the band edges over many further k-points): 9 s on 16 vCPUs (AMD EPYC)."]}}